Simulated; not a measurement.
{"formula": "Sn4Te5", "space_group": "P-3m1", "property": "relaxed structure and formation energy", "method": {"name": "r²SCAN+rVV10", "program": "dft", "known_error": "On layered crystals in our tests, it missed measured formation enthalpies by 0.08 eV per atom and volumes by 1.9% on average. Its competing phases and elements may have used any of our builds. Put on one zero, their energies agreed within 0.13 meV per atom in nine of ten, but about one magnetic run in fifty ended in another state."}, "notes": ["A learned potential took the relaxation's first steps, and DFT finished it. No distortion of lower symmetry was looked for, except any that an order of spins or orbitals brings, so the crystal may be unstable against one.", "The values with spin–orbit coupling rest on a further run, with no atom moved. All the others leave it out.", "The hull is built from a list of measured and predicted phases of these elements, in the same method. Most of those were relaxed by a learned potential and then loosely by DFT, which in a few left the potential's cell as it was.", "The states at the Fermi level are averaged over about 0.1 eV.", "A label such as Sn1 counts that element's sites, in the structure's order.", "The formation energy is relative to grey Sn and trigonal Te.", "Our list of phases has no other structure of this formula, so none was compared."], "values": {"formation_energy_eV_per_atom": -0.26, "energy_above_hull_meV_per_atom": 0, "cohesive_energy_eV_per_atom": 3.19, "band_gap_eV": 0.0, "states_at_fermi_level_per_eV_per_atom": 0.42, "unenhanced_sommerfeld_coefficient_mJ_per_K2_per_mol_of_atoms": 0.99, "density_g_per_cm3": 6.46, "volume_Å3_per_atom": 31.81, "magnetic_order": "none", "formation_energy_with_spin_orbit_eV_per_atom": -0.254, "band_gap_with_spin_orbit_eV": 0.0, "states_at_fermi_level_with_spin_orbit_per_eV_per_atom": 0.41, "dimensions_of_bonding": 2, "is_polar": false, "nearest_neighbours_Å": {"Sn–Te": 2.96}, "neighbours": {"Sn1": "6 Te (3 at 2.96 and 3 at 3.27 Å)", "Sn2": "6 Te (3 at 3.04 and 3 at 3.14 Å) [SnTe₆ octahedron]", "Te1": "6 Sn at 3.14 Å", "Te2": "3 Sn at 2.96 Å", "Te3": "6 Sn (3 at 3.04 and 3 at 3.27 Å)"}, "lowest_mixture_of_other_formulas": [{"formula": "Sn3Te4", "space_group": "R-3m", "share_of_atoms": 0.778, "formation_energy_eV_per_atom": -0.252, "structure_is_from": "Alexandria"}, {"formula": "SnTe", "space_group": "Fm-3m", "share_of_atoms": 0.222, "formation_energy_eV_per_atom": -0.283, "structure_is_from": "the Materials Project"}], "energy_above_that_mixture_meV_per_atom": -1}, "structure": {"cell": {"a": 4.335, "c": 17.593}, "sites": [["Sn", "2c", 0, 0, 0.3256], ["Sn", "2d", "1/3", "2/3", 0.1074], ["Te", "1a", 0, 0, 0], ["Te", "2d", "1/3", "2/3", 0.4159], ["Te", "2d", "1/3", "2/3", 0.794]], "relaxed_in": "r²SCAN+rVV10", "before_relaxation": {"source": "a guess, made by putting other elements into another crystal's structure, and relaxing or resizing it with learned potentials", "space_group": "P-3m1", "cell": {"a": 4.385, "c": 17.709}, "sites": [["Sn", "2c", 0, 0, 0.3267], ["Sn", "2d", "1/3", "2/3", 0.1073], ["Te", "1a", 0, 0, 0], ["Te", "2d", "1/3", "2/3", 0.4154], ["Te", "2d", "1/3", "2/3", 0.795]]}}, "notes_on_the_results": {"notes": ["Through its 6 Te, Sn1 shares edges with 9 Sn, and corners with 3 Sn (Sn–Te–Sn 175°). Through its 6 Te, Sn2 shares edges with 12 Sn, and corners with 6 Sn (Sn–Te–Sn 175 to 180°).", "The strongest bonds, judged by their lengths, form layers, and the shortest contact between those is Te–Te at 3.88 Å.", "The relaxed crystal is itself among the listed phases, one built by analogy with a form of Bi₂Sn₂Te₅.", "No lower state came from starting with parallel or opposed spins."]}, "run_times": {"relaxation_and_ground_state": ["The learned potential PET-MAD, first guess at the structure, which DFT may not use (9 atoms): 10 s on 4 vCPUs (AMD EPYC).", "r²SCAN+rVV10 single point, 8 runs (9 atoms): from 8 s (144 k-points, light settings) to 20 s (144 k-points, spin-polarised, light settings) on 4 vCPUs (AMD EPYC), summing to 1.8 min.", "r²SCAN+rVV10 single point, 2 runs (18 atoms, spin-polarised, light settings): 11 s (64 k-points) and 18 s (72 k-points) on 16 vCPUs (AMD EPYC).", "r²SCAN+rVV10 relaxation, 2 runs (9 atoms): 13 s (225 k-points, 8 steps) and 13 s (441 k-points, 5 steps) on 16 vCPUs (AMD EPYC).", "r²SCAN+rVV10 single point with band energies (9 atoms, 225 k-points, bands at 111 k-points): 8 s on 16 vCPUs (AMD EPYC).", "r²SCAN+rVV10 single point with density of states (9 atoms, 98 k-points, 784-point k-mesh for the density of states): 9 s on 16 vCPUs (AMD EPYC).", "r²SCAN+rVV10+SOC single point with density of states (9 atoms, 98 k-points, 784-point k-mesh for the density of states): 19 s on 16 vCPUs (AMD EPYC).", "Together these used 32 vCPU-minutes."]}}